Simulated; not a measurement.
{"formula": "K2SrInAs2", "space_group": "Pmc2_1", "property": "optical response and colour of a metal", "method": {"name": "r²SCAN+rVV10", "program": "dft", "known_error": "In our tests on 21 metals, its reflectance near 633 nm missed the measured one by 4 percentage points in the median, but by 19 to 28 in copper, TiN and AuAl₂, and in an earlier test by 38 in VN."}, "notes": ["The spectrum is that of independent particles, without local fields or spin–orbit coupling. The free electrons' damping isn't calculated, but taken as 0.1 eV. The transitions between bands are smeared by 0.1 eV, and their lifetimes, which would smooth peaks and dips, are left out.", "A reflectance is a flat surface's at normal incidence, and the colour is that of its mirror reflection in daylight. They and ε are means over polarisations. The film is free-standing and has that mean ε, and the sunlight is AM1.5G. The sphere is far smaller than the wavelength, and a value for a range is a mean over photon energy.", "The lowest plasmon is taken as the first energy at which ε₁ rises through zero with an ε₂ under 2, or under 5 if that zero is sharp. The strongest peak of energy loss can lie far higher."], "caution": "The crystal's structure or ground state is in some doubt; see the notes after the results.", "structure": {"cell": {"a": 4.456, "b": 9.322, "c": 8.716}, "sites": [["K", "2a", 0, 0.1831, 0], ["K", "2b", 0.5, 0.0829, 0.3168], ["Sr", "2a", 0, 0.4501, 0.3976], ["In", "2b", 0.5, 0.3068, 0.7066], ["As", "2a", 0, 0.1618, 0.6004], ["As", "2b", 0.5, 0.4165, 0.1266]], "relaxed_in": "r²SCAN+rVV10", "starting_structure": "a calculated one from the Alexandria database"}, "values": {"unscreened_plasma_energy_of_free_electrons_eV": 1.65, "least_unscreened_plasma_energy_over_polarisations_eV": 0.48, "polarisation_of_plasmon_and_onset": "along c", "lowest_plasmon_eV": 0.86, "interband_onset_eV": 1.07, "width_of_clear_window_above_plasmon_eV": 0.21, "reflectance_percent": {"450 nm": 30, "550 nm": 33, "633 nm": 29, "650 nm": 28}, "permittivity_at_633_nm": {"ε1": 9.5, "ε2": 4.2}, "interband_ε2": {"0.5 eV": 2.1, "0.75 eV": 2.5, "1 eV": 2.9, "1.25 eV": 5.7, "1.5 eV": 3.6, "2 eV": 4.4, "3 eV": 8.7, "5 eV": 6.2}, "colour_CIELAB": {"L*": 63, "a*": -3, "b*": 1, "C*": 3}, "sunlight_absorbed_by_an_opaque_piece_percent": 70, "daylight_through_a_10_nm_film_percent": 49, "width_of_hyperbolic_range_eV": 0.5, "absorption_of_a_small_sphere_in_water_um2_per_um3": {"400 to 700 nm": 9.5, "700 to 1350 nm": 4.2}, "mean_interband_ε2_from_800_to_2500_nm": 3.5}, "ground_state": {"method": "r²SCAN+rVV10", "program": "dft", "energy_above_hull_meV_per_atom": 45, "magnetic_order": "none"}, "notes_on_the_results": {"notes": ["The free electrons' plasma energy is 1.65 eV (1.1 along a, 0.5 along b and 2.6 along c). The plasmon is given for light polarised along c, where the crystal conducts best. With the transitions between bands, the lowest plasmon lies at 0.86 eV, where that polarisation's ε₁ rises through zero and ε₂, with the free electrons' part, is 1.2. By axis, the lowest plasmons are: none under 8 eV (a zero at 0.34 eV is too damped) along a, none under 8 eV along b and 0.86 eV along c.", "Up to 8 eV, the mean ε₂ of the transitions between bands has local peaks of 5.7 at 1.3 eV and 10 at 4.0 eV. For light polarised along c, the ε₂ of the transitions between bands first reaches 1 at 1.07 eV. It stays under 1 from the plasmon up to 1.07 eV, which is a clear window of 0.21 eV.", "At 633 nm, depending on the polarisation, it reflects 32% along a, 27% along b and 26% along c, a contrast of 6 points.", "Between 0.5 and 5 eV, a small sphere of it in water absorbs with its most prominent peak at 0.74 eV, where its cross-section for each volume is 16 μm² per μm³ and ε is −3.5 + 1.7i for the polarisation that absorbs most. By 5 eV that cross-section has risen further, to 74. The sphere's plasmon needs ε₁ near −3.5 and a small ε₂.", "From 0.3 eV, the lowest energy that is looked at, to 0.80 eV the crystal is hyperbolic: ε₁ is negative for one polarisation and positive for another, and in both larger in size than ε₂. The loss matters least at 0.50 eV, where ε is 5.4 + 1.1i along a, 14 + 6.1i along b and −18 + 5.3i along c. Its upper end is set by the negative ε₁, and just beyond it ε is −1.3 + 1.3i along c.", "The remaining notes are on the crystal's structure and ground state.", "The crystal's relaxation moved far from the starting structure."]}, "run_times": {"this_property": ["r²SCAN+rVV10 single point with independent-particle optics (12 atoms, 200 k-points, 100-point k-mesh for the optics, 180 bands, k·p interpolation between the k-points): 53 s on 16 vCPUs (Intel Xeon)."]}}